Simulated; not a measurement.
{"formula": "AuCr2HS4", "space_group": "P-6m2", "property": "magnetic ground state among collinear orders", "method": {"name": "r²SCAN", "program": "dft", "known_error": "On insulators without a U in our tests, it told rightly whether a magnet has a net moment or is an antiferromagnet in 124 of 135, missed measured ordered moments by 0.4 μB on average, and gave an order to 9 of 22 that really have none. Its competing phases and elements may have used any of our builds. Put on one zero, their energies agreed within 0.13 meV per atom in nine of ten, but about one magnetic run in fifty ended in another state."}, "notes": ["The moments are spins alone, and a site's is that within a sphere whose radius is about 0.4 of its atom's shortest bond.", "A label such as S1 counts that element's sites, in the structure's order.", "The values with spin–orbit coupling rest on a further run, with no atom moved and the spins started along c. All the others leave it out.", "With spin–orbit coupling a gap in r²SCAN is usually too narrow, so it needn't be nearer the real one than the gap without."], "caution": "Some of these results are doubtful; see the notes after them.", "structure": {"cell": {"a": 3.551, "c": 12.873}, "sites": [["Au", "1a", 0, 0, 0], ["Cr", "2h", "1/3", "2/3", 0.2759], ["H", "1f", "2/3", "1/3", 0.5], ["S", "2g", 0, 0, 0.1785], ["S", "2i", "2/3", "1/3", 0.3735]], "relaxed_in": "r²SCAN", "starting_structure": "a calculated one from the Open Quantum Materials Database"}, "values": {"magnetic_order": "antiferromagnetic", "kind_of_order_is_decided_in_this_method": true, "net_moment_μB_per_formula_unit": 0.0, "site_moments_μB": {"Cr": [2.75, -2.75], "S1": [0.07, -0.07], "S2": [0.03, -0.03]}, "with_spin_orbit": {"sizes_of_spin_moments_μB": {"Cr": 2.75}}, "without_it_on_the_same_k_points": {"sizes_of_spin_moments_μB": {"Cr": 2.75}}, "list_of_orders": [{"order": "the ground state's order (spins opposed in none of the Cr–Cr pairs at 3.55 Å, all at 5.77 Å and 1/7 at 7.10 Å)", "energy_meV_per_magnetic_atom": -12.2}, {"order": "spins opposed in none of the Cr–Cr pairs at 3.55 Å, all at 5.77 Å and none at 7.10 Å", "energy_meV_per_magnetic_atom": -9.4}, {"order": "spins opposed in none of the Cr–Cr pairs at 3.55 Å, none at 5.77 Å and 1/7 at 7.10 Å", "energy_meV_per_magnetic_atom": -3.9}, {"order": "parallel spins", "energy_meV_per_magnetic_atom": 0}]}, "ground_state": {"method": "r²SCAN", "program": "dft", "energy_above_hull_meV_per_atom": 26}, "notes_on_the_results": {"notes": ["By their coarse meshes of k-points, the list's energies can be several meV off.", "Spins are parallel out to 3.55 Å, and opposed in all of the Cr–Cr pairs at 5.77 Å and in none at 6.15 Å. The spins form alternating (001) layers, 5.8 to 7.1 Å apart.", "This is the lowest state found from 11 collinear starts. The list's distances and energies, per Cr, are from rougher runs with fewer k-points, on the structure relaxed from parallel spins. With the full k-points, and relaxed only where that promised a gain, this state lies 11.7 meV per Cr below parallel spins. Relaxing this order promised next to no gain, so its structure is the one to which the parallel start relaxed. The list leaves out further states, from +11.4 up.", "Without a U, the gap in r²SCAN of a compound with moments on an open d shell can be several times too narrow."]}}